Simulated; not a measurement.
{"formula": "Cr2PdPt6", "space_group": "C2/m", "property": "magnetic ground state among collinear orders", "method": {"name": "r²SCAN", "program": "dft", "known_error": "On metals of V to Ni other than oxides and halides in our tests, it told rightly whether a magnet has a net moment or is an antiferromagnet in 82 of 96, made strong magnets' net moments 14% too large on average, and gave moments to 13 of 22 that have no magnetic order. Its competing phases and elements may have used any of our builds. Put on one zero, their energies agreed within 0.13 meV per atom in nine of ten, but about one magnetic run in fifty ended in another state."}, "notes": ["The moments are spins alone, and a site's is that within a sphere whose radius is about 0.4 of its atom's shortest bond.", "The values with spin–orbit coupling rest on a further run, with no atom moved and the spins started along c. All the others leave it out.", "r²SCAN puts the magnetic metals Cr, Fe and Co too low in energy beside many of their compounds, so one that has been made can seem unstable, most of all where that element is among its competing phases.", "Plain r²SCAN's moments in the antiferromagnetic metals that we tested were about right where the measured ones are large, but 1 to 2 μB too high where those are about 2 μB or less. Plain r²SCAN also gives moments, small or large, to many metals that have no magnetic order."], "caution": "Some of these results are doubtful; see the notes after them.", "values": {"magnetic_order": "antiferromagnetic", "kind_of_order_is_decided_in_this_method": true, "net_moment_μB_per_formula_unit": 0.0, "site_moments_μB": {"Cr": [3.05, -3.05], "Pd": [0.06, -0.06]}, "with_spin_orbit": {"sizes_of_spin_moments_μB": {"Cr": 3.05}}, "without_it_on_the_same_k_points": {"sizes_of_spin_moments_μB": {"Cr": 3.06}}, "list_of_orders": [{"order": "the ground state's order (spins opposed in all of the Cr–Cr pairs at 2.85 Å, none at 3.84 Å, none at 3.91 Å and all at 4.78 Å)", "energy_meV_per_magnetic_atom": -139}, {"order": "spins opposed in all of the Cr–Cr pairs at 2.85 Å, none at 3.84 Å, all at 3.91 Å and all at 4.78 Å", "energy_meV_per_magnetic_atom": -131}, {"order": "spins opposed in all of the Cr–Cr pairs at 2.85 Å, none at 3.84 Å, none at 3.91 Å and half at 4.78 Å", "energy_meV_per_magnetic_atom": -113}, {"order": "spins opposed in all of the Cr–Cr pairs at 2.85 Å, all at 3.84 Å, all at 3.91 Å and 1/4 at 4.78 Å", "energy_meV_per_magnetic_atom": -95}, {"order": "parallel spins", "energy_meV_per_magnetic_atom": 0}]}, "structure": {"cell": {"a": 11.774, "b": 3.855, "c": 6.212, "beta": 108.64}, "sites": [["Cr", "4i", 0.4431, 0, 0.6637], ["Pd", "2a", 0, 0, 0], ["Pt", "4i", 0.1049, 0, 0.6646], ["Pt", "4i", 0.2186, 0, 0.3377], ["Pt", "4i", 0.3328, 0, 0.9955]], "relaxed_in": "r²SCAN", "starting_structure": "a calculated one from the Alexandria database"}, "ground_state": {"method": "r²SCAN", "program": "dft", "energy_above_hull_meV_per_atom": 40}, "notes_on_the_results": {"notes": ["By their coarse meshes of k-points, the list's energies can be several meV off.", "Spins are opposed in all of the Cr–Cr pairs at 2.77 Å and in none at 3.86 Å. The spins form (001) layers 1.9 to 4.0 Å apart, two up and two down.", "This is the lowest state found from 12 collinear starts. The list's distances and energies, per Cr, are from rougher runs with fewer k-points, on the structure relaxed from parallel spins. With the two compared states relaxed and with the full k-points, this state lies 147 meV per Cr below parallel spins. The list leaves out further states, from −86 up."]}}